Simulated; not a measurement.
{"formula": "CsI", "space_group": "Fm-3m", "property": "relaxed structure and formation energy", "method": {"name": "r²SCAN+rVV10", "program": "our DFT code", "known_error": "On compounds with a large volume per atom in our tests, it missed measured formation enthalpies by 0.06 eV per atom and volumes by 1.7% on average. Its competing phases and elements may have used one too. Put on one zero, their energies agreed within 0.13 meV per atom in nine of ten, but about one magnetic run in fifty ended in another state."}, "notes": ["A learned potential took the relaxation's first steps, and DFT finished it. No distortion of lower symmetry was looked for, except any that an order of spins or orbitals brings, so the crystal may be unstable against one.", "The values with spin–orbit coupling rest on a further run, with no atom moved. All the others leave it out. In our tests on six compounds, our DFT code and VASP differed by 0.01 eV per atom on average in the coupling's effect on the formation energy.", "The hull is built from a list of measured and predicted phases of these elements, in the same method. Most of those were relaxed by a learned potential and then loosely by DFT, which in a few left the potential's cell as it was.", "The formation energy is relative to bcc Cs and solid I₂.", "A real form can lie above another if it is made at high pressure or temperature. DFT can also misrank two forms, as r²SCAN puts rutile above anatase, and hcp Co above bcc.", "The gap of a halide in r²SCAN+rVV10 is typically 25 to 35% too narrow, by our tests.", "With spin–orbit coupling a gap in r²SCAN+rVV10 is usually too narrow, so it needn't be nearer the real one than the gap without."], "structure": {"cell": {"a": 7.674}, "sites": [["Cs", "4a", 0, 0, 0], ["I", "4b", 0.5, 0.5, 0.5]], "relaxed_in": "r²SCAN+rVV10", "before_relaxation": {"source": "a calculated one from the Materials Project", "space_group": "Fm-3m", "cell": {"a": 7.81}, "sites": [["Cs", "4a", 0, 0, 0], ["I", "4b", 0.5, 0.5, 0.5]]}}, "values": {"formation_energy_eV_per_atom": -1.761, "energy_above_hull_meV_per_atom": 41, "cohesive_energy_eV_per_atom": 2.88, "band_gap_eV": 4.45, "gap_is_direct": true, "least_direct_gap_eV": 4.45, "density_g_per_cm3": 3.82, "volume_Å3_per_atom": 56.5, "magnetic_order": "none", "formation_energy_with_spin_orbit_eV_per_atom": -1.748, "band_gap_with_spin_orbit_eV": 4.14, "least_direct_gap_with_spin_orbit_eV": 4.14, "dimensions_of_bonding": 3, "is_polar": false, "nearest_neighbours_Å": {"Cs–I": 3.84}, "neighbours": {"Cs": "6 I at 3.84 Å [CsI₆ octahedron]", "I": "6 Cs at 3.84 Å"}, "lowest_mixture_of_other_formulas": [{"formula": "Cs6I5", "space_group": "C2/m", "share_of_atoms": 0.786, "formation_energy_eV_per_atom": -1.582, "structure_is_from": "Alexandria"}, {"formula": "CsI2", "space_group": "C2/m", "share_of_atoms": 0.214, "formation_energy_eV_per_atom": -1.185, "structure_is_from": "Alexandria"}], "energy_above_that_mixture_meV_per_atom": -264}, "measured": ["Measured on CsI (Pm-3m): band gap 6.2 eV.", "Measured on CsI (Pm-3m): band gap 6.37 eV.", "Measured on CsI (Pm-3m): band gap 6.14 eV (at 9 K, by three-photon spectroscopy, on a single crystal).", "Measured on CsI (Pm-3m): band gap 6.4 eV (host lattice of activated phosphor).", "Measured on CsI (Pm-3m): cohesive energy 2.7 eV per atom (from formation heats).", "Measured on CsI (Pm-3m): cohesive energy 2.68 eV per atom.", "Measured on CsI (Pm-3m): cohesive energy 534 kJ/mol (heats of formation).", "Measured on CsI (CsCl structure, Pm-3m): density 4.525 g/cm³.", "Measured on CsI (Pm-3m): density 4.52 g/cm³ (single crystal, 293 K).", "Measured on CsI (Pm-3m): density 4.51 g/cm³ (298 K, unactivated).", "Measured on CsI (Pm-3m): formation enthalpy -342 kJ/mol (298 K).", "Measured on CsI (Pm-3m): formation enthalpy -346.6 kJ/mol (298.15 K, evaluated thermochemical data).", "Measured on CsI (Pm-3m): formation enthalpy -337 kJ/mol, or -1.75 eV/atom (298 K).", "Measured on CsI (Pm-3m): volume 47.62 Å³/atom (diffraction)."], "notes_on_the_results": {"notes": ["The crystal lies 41 meV per atom above another structure of this formula, a measured one (COD 9008790) in space group Pm-3m. That structure has a formation energy of −1.802 eV per atom and 46.6 Å³ per atom, and is listed with 2 atoms in its primitive cell. On its own mesh of k-points, that structure's gap is 4.5 eV in r²SCAN+rVV10.", "The relaxed crystal is itself among the listed phases, one from the Materials Project, and the Materials Project or the COD lists a sample in its space group.", "No moments survive from a start with parallel spins.", "The band gap is direct, at Γ."]}, "run_times": {"relaxation_and_ground_state": ["Our DFT code, r²SCAN+rVV10 single point, 2 runs (2 atoms): 4 s (4×4×4 k-mesh) and 5 s (5×5×5 k-mesh, spin-polarised) on 4 vCPUs (AMD EPYC).", "Our DFT code, r²SCAN+rVV10 relaxation, 2 runs (2 atoms): 6 s (7×7×7 k-mesh, 2 steps) and 7 s (5×5×5 k-mesh, 5 steps) on 4 vCPUs.", "Our DFT code, r²SCAN+rVV10 single point with band energies, 2 runs (2 atoms, 5×5×5 k-mesh): 4 s (bands at 2 k-points) and 5 s (bands at 29 k-points) on 4 vCPUs.", "Our DFT code, r²SCAN+rVV10+SOC single point with band energies, 2 runs (2 atoms, 4×4×4 k-mesh): 5 s (bands at 7 k-points) and 5 s (with a search for the band edges over many further k-points) on 4 vCPUs (AMD EPYC).", "Together these used 2.7 vCPU-minutes."]}}